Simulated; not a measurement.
{"formula": "MnGa2Cl8", "space_group": "Pc", "property": "spontaneous polarisation and its reversal", "method": {"name": "r²SCAN+U+rVV10 (U = 1.7 eV on Mn), by the Berry phase along a path from a relaxed non-polar structure, at 0 K", "program": "The DFT code, with our own scripts for that structure, the path, the branch and the barrier", "known_error": "In our tests on 22 ferroelectric phases, the polarisation at 0 K was typically 28% from the one measured at finite temperature and usually too high, by half or more in all five with barriers under 5 meV per atom. At worst it was 6.6 times the measured one in SrBi₂Ta₂O₉ and 3.5 times in Sn₂P₂S₆, or 1.9 and 2.3 times other published values, which we took up only after seeing those misses. No measurement tests the barrier or the field."}, "notes": ["The polarisation is the change from the reference, a non-polar structure halfway to the reversed crystal, on the one branch that the Berry phase follows over 10 points of a path from there to the crystal, which are interpolated and not relaxed. It is the charge that this route carries, and one that moves other atoms, or turns whole molecules, can give another size or the opposite sign.", "The components add as vectors along the cell's oblique axes, and so aren't projections.", "The reference was relaxed with its symmetry held, and is given with its own axes, origin and order of sites.", "The reference is the top of the path. Another route could be easier.", "The ideal field comes from the path's steepest slope of the energy against the polarisation, with the whole crystal turning over at once. Real crystals switch at far lower fields, by moving the walls between domains, if they don't break down first.", "Of six far references that were found, DFT was given only the one that a learned potential, PET-OMat, chose after relaxing each itself. No value here is the potential's.", "References were sought only in the crystal's primitive cell. An antipolar order that needs a larger cell wasn't tried, and could lie far lower, even below the crystal.", "Beside a near reference, a far one is taken for the top of the polar well only where a firm path with a low barrier leads to it.", "The remaining notes are on the crystal's structure and ground state.", "In our tests on five chlorides and bromides, the gap in r²SCAN with a U was up to 1.5 eV too narrow.", "r²SCAN+U+rVV10 can choose the wrong magnetic order, or give one to a crystal that really has none."], "caution": "Some of these results are doubtful; see the notes after them.", "values": {"spontaneous_polarisation_μC_per_cm2": 41.4, "switching_barrier_upper_bound_meV_per_atom": 183, "polar_well_depth_upper_bound_meV_per_atom": 183, "ideal_switching_field_upper_bound_MV_per_cm": 68.6, "its_components_along_the_axes_μC_per_cm2": {"a": -27.5, "c": -32.3}, "quanta_between_branches_μC_per_cm2": {"a": 19.9, "c": 36.0}, "shifts_along_the_polarisation_Å": {"Mn": 1.4, "Ga1": 0.8, "Ga2": 0.73, "Cl1": 0.2, "Cl2": -0.06, "Cl3": -0.17, "Cl4": 0.08, "Cl5": -0.56, "Cl6": 0.09, "Cl7": 0.62, "Cl8": -0.2}, "reference_band_gap_eV": 3.01, "reference_energy_above_the_crystal_meV_per_atom": 183, "reference_structure": {"space_group": "P2/c", "cell": {"a": 6.92, "b": 6.728, "c": 11.769, "beta": 100.79}, "sites": [["Mn", "2e", 0, 0.3211, 0.25], ["Ga", "2a", 0, 0, 0], ["Ga", "2f", 0.5, 0.3452, 0.25], ["Cl", "2e", 0, 0.963, 0.25], ["Cl", "2f", 0.5, 0.0342, 0.25], ["Cl", "4g", 0.1706, 0.3279, 0.0808], ["Cl", "4g", 0.271, 0.1474, 0.5086], ["Cl", "4g", 0.3115, 0.469, 0.8354]]}}, "structure": {"cell": {"a": 6.975, "b": 6.385, "c": 12.627, "beta": 92.87}, "sites": [["Mn", "2a", 0, 0.2492, 0], ["Ga", "2a", 0.1618, 0.0712, 0.2382], ["Ga", "2a", 0.5633, 0.4327, 0.0415], ["Cl", "2a", 0.0539, 0.3871, 0.1921], ["Cl", "2a", 0.1664, 0.0707, 0.577], ["Cl", "2a", 0.2967, 0.4327, 0.9383], ["Cl", "2a", 0.4299, 0.0724, 0.3241], ["Cl", "2a", 0.5391, 0.4073, 0.6871], ["Cl", "2a", 0.6729, 0.1084, 0.0588], ["Cl", "2a", 0.7957, 0.4332, 0.4475], ["Cl", "2a", 0.9282, 0.0874, 0.8188]], "relaxed_in": "r²SCAN+U+rVV10 (U = 1.7 eV on Mn)", "starting_structure": "a calculated one from the Materials Cloud three-dimensional crystals database, as copied in the data set Massive Atomic Diversity"}, "ground_state": {"method": "r²SCAN+U+rVV10", "program": "dft", "energy_above_hull_meV_per_atom": 0, "magnetic_order": "ferromagnetic", "kind_of_order_is_decided_in_this_method": false}, "notes_on_the_results": {"notes": ["The shifts of the crystal's sites run from the reference to the crystal, and are measured from the mean of the Cl atoms. The largest shift in any direction is 1.52 Å, of Mn.", "The path has a gap at every point that was calculated.", "The search went on to far references, which take a large shear, or a shift of over 1.2 Å for some atom or 0.56 Å as a root mean square. Their paths' values are printed only for comparison, since a real crystal may well not switch by so long a route.", "A far one, in space group P2_1/c, lies 75.8 meV per atom above the crystal. Its unrelaxed path's barrier is 184 meV per atom, and it carries 19.3 μC/cm².", "The remaining notes are on the crystal's structure and ground state.", "The magnetic order is undecided, since the lowest states are too close to rank with confidence."]}, "run_times": {"this_property": ["r²SCAN+U+rVV10 relaxation, 6 runs (22 atoms, spin-polarised): from 12 s (18 k-points, 2 steps) to 78 s (18 k-points, 20 steps) on 16 vCPUs (AMD EPYC), summing to 3.6 min.", "r²SCAN+U+rVV10 single point with band energies, 4 runs (22 atoms, spin-polarised): from 26 s (90 k-points, bands at 5 k-points) to 51 s (72 k-points, bands at 53 k-points) on 16 vCPUs, summing to 2.5 min.", "r²SCAN+U+rVV10 single point with Berry-phase polarisation, 22 runs (22 atoms, spin-polarised): from 97 s (32 k-points) to 3.0 min (48 k-points) on 16 vCPUs (AMD EPYC), summing to 52 min.", "The learned potential PET-OMat, screening of polarisation-switching paths (22 atoms, 6 paths): 87 s on 4 vCPUs (AMD EPYC).", "Together these used 16 vCPU-hours."]}}